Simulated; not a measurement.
{"formula": "CuCr2Te4", "space_group": "Fd-3m", "property": "Bader charges", "method": {"name": "r²SCAN+rVV10, with Bader's analysis of the density", "program": "our DFT code", "known_error": "In our tests on over 100 crystals, our DFT code's and VASP's mean charges of an element differed by 0.01 e in the median, and by about 0.3 e at most, in perchlorates, where our DFT code's match a calculation with all the electrons."}, "notes": ["A Bader charge is not an oxidation state: in a salt it's usually smaller, and in an alloy it also counts how the atoms share the space.", "Our own script averages the atoms' charges, and gives any maximum of the density on a bond between two like atoms of a non-metal or metalloid to those atoms.", "Electrons between the atoms, as in an electride, count as an atom's unless the density has a maximum there.", "The values leave out spin–orbit coupling.", "The remaining notes are on the crystal's structure and ground state.", "r²SCAN+rVV10 can give a metal moments that are too large, or that the real one lacks, and can choose the wrong order."], "values": {"mean_charges_e": {"Cu": 0.23, "Cr": 0.98, "Te": -0.55}, "mean_basin_volumes_Å3": {"Cu": 16.6, "Cr": 12.1, "Te": 33.0}}, "structure": {"origin_choice": 2, "cell": {"a": 11.141}, "sites": [["Cu", "8a", 0.125, 0.125, 0.125], ["Cr", "16d", 0.5, 0.5, 0.5], ["Te", "32e", 0.2562, 0.2562, 0.2562]], "relaxed_in": "r²SCAN+rVV10", "starting_structure": "a calculated one from the Materials Project"}, "ground_state": {"method": "r²SCAN+rVV10", "program": "our DFT code", "energy_above_hull_meV_per_atom": 0, "magnetic_order": "ferromagnetic"}, "run_times": {"this_property": ["Our DFT code, r²SCAN+rVV10 single point with Bader charges (14 atoms, 8×8×8 k-mesh, spin-polarised): 36 s on 16 vCPUs (AMD EPYC)."]}}